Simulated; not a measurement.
{"formula": "AgCu3Ta4O12", "space_group": "Im-3", "property": "electric field gradients and quadrupole couplings", "method": {"name": "r²SCAN", "program": "dft", "known_error": "In our tests on 74 crystals, 83 quadrupole couplings of various elements lay typically 10% from the measured ones, and within 25% four times in five, though small ones can be far off."}, "notes": ["The gradients are for atoms at rest. Vzz is the tensor's principal value of largest size. A coupling is the size of eQVzz/h, for the isotope's tabulated quadrupole moment Q (Stone, IAEA, INDC(NDS)-0833, 2021).", "Spin–orbit coupling is left out, which can move the gradients at and beside Ta. In our tests it moved some heavy elements' by next to nothing, and Bi's in Bi₂Se₃ by over half.", "The remaining notes are on the crystal's structure and ground state.", "r²SCAN binds monovalent Cu in oxides too weakly against divalent Cu and the metal, by about 0.1 eV for each Cu atom in our test against measurement. So it makes Cu₂O unstable against CuO and Cu, though the real one is stable.", "The ground state's two gaps alone don't show whether spin–orbit coupling has inverted the bands.", "r²SCAN puts Cu's and Ag's filled d levels too high, so such a compound's gap is typically 0.8 to 1.5 eV too narrow, and can close."], "values": {"sites": {"Ag": {"Vzz_1e21_V_per_m2": 0.0}, "Cu": {"Vzz_1e21_V_per_m2": 9.82, "asymmetry": 0.2, "Vzz_axis": "along ⟨100⟩", "isotope": "63Cu", "quadrupole_coupling_size_MHz": 52.2, "highest_NQR_line_MHz": 26.3}, "Ta": {"Vzz_1e21_V_per_m2": 2.97, "asymmetry": 0.0, "isotope": "181Ta", "quadrupole_coupling_size_MHz": 228, "highest_NQR_line_MHz": 48.8}, "O": {"Vzz_1e21_V_per_m2": -1.86, "asymmetry": 0.43, "isotope": "17O", "quadrupole_coupling_size_MHz": 1.15, "highest_NQR_line_MHz": 0.333}}}, "structure": {"cell": {"a": 7.625}, "sites": [["Ag", "2a", 0, 0, 0], ["Cu", "6b", 0, 0.5, 0.5], ["Ta", "8c", 0.25, 0.25, 0.25], ["O", "24g", 0, 0.1898, 0.3001]], "relaxed_in": "r²SCAN", "starting_structure": "a calculated one from the Open Quantum Materials Database"}, "ground_state": {"method": "r²SCAN", "program": "dft", "energy_above_hull_meV_per_atom": 93, "magnetic_order": "none"}, "notes_on_the_results": {"notes": ["By Löwdin's projections, Cu's d orbitals hold 9.76 electrons, and dxy + dx²−y² − (dxz + dyz)/2 − dz² is −0.06, with z along the axis of Vzz. These counts move charge from anions to cations, so they compare only between sites with like neighbours, and to about 0.03 electron. A positive imbalance makes Vzz more positive, but uneven p orbitals, which aren't counted, often outweigh it."]}, "run_times": {"this_property": ["r²SCAN single point with electric field gradients (20 atoms, 6×6×6 k-mesh): 13 s on 4 vCPUs (AMD EPYC).", "r²SCAN single point (20 atoms, 6×6×6 k-mesh): 19 s on 4 vCPUs (AMD EPYC).", "Together these used 2.1 vCPU-minutes."]}}